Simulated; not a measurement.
{"formula": "Lu1.5Gd0.5O3", "space_group": "Ia-3", "property": "random alloy", "of": {"alloy": "(Lu1-xGdx)2O3", "x": 0.25}, "method": {"name": "r²SCAN on a special quasirandom cell of 40 atoms, at 0 K and without the entropy of mixing; the gap is HSE06's without spin–orbit coupling, from that cell's highest filled level to its lowest empty one", "program": "The DFT code, and icet 4.0 for the arrangement"}, "notes": ["The gap is that of one small arrangement, whose outermost levels may lie on a few atoms, so it can differ in a larger cell.", "r²SCAN can choose the wrong magnetic order for an end member, or give one to a crystal that really has none.", "The cell holds only 4 Gd atoms, so it is a rough stand-in for a random alloy.", "The distances are means over each shared site's 6 nearest atoms.", "Gd is spread evenly over 2 kinds of site, though real atoms may prefer one.", "Our list of phases has no other structure of this formula, so none was compared."], "structure": {"cell": {"a": 10.469}, "sites": [[{"Lu": 0.75, "Gd": 0.25}, "8a", 0, 0, 0], [{"Lu": 0.75, "Gd": 0.25}, "24d", 0.2825, 0, 0.25], ["O", "48e", 0.098, 0.1415, 0.6297]], "relaxed_in": "r²SCAN", "starting_structure": "one between the relaxed Lu2O3 and Gd2O3, both begun in the structure of Lu2O3, which is a calculated one from the Materials Project"}, "values": {"band_gap_eV": 5.26, "mixing_energy_meV_per_atom": 6.9, "interaction_parameter_eV_per_shared_site": 0.092, "formation_energy_eV_per_atom": -3.818, "net_spin_moment_μB_per_atom": 0.0, "mean_sizes_of_spin_moments_in_atomic_spheres_μB": {"Gd": 6.84}, "density_g_per_cm3": 9.01, "volume_Å3_per_atom": 14.34, "volume_above_vegards_law_percent": 0.0, "mean_nearest_neighbour_distances_Å": {"Lu–O": 2.24, "Gd–O": 2.31}}, "ground_state": {"method": "r²SCAN", "program": "dft", "energy_above_hull_meV_per_atom": 7}, "notes_on_the_results": {"notes": ["The cell's spins were started in the ferrimagnetic order that was found for Gd2O3. No other start was tried, so a lower state may exist, and a real alloy's spins may be disordered. The mixing energy is taken from each end member's own lowest state, which for Lu2O3 has no moments.", "The structure is the supercell's average, in Lu2O3's symmetry, and the atoms lie up to 0.10 Å from its sites. A learned potential took the relaxation's first steps, and DFT finished it.", "The formation energy is relative to hcp Lu (ferromagnetic in r²SCAN, unlike the real metal; the moments lower it by about 25 meV per atom), ferromagnetic hcp Gd and O₂ molecules."], "on_the_method": {"known_error": "In our tests on crystals other than halides to which it gave 4 to 6 eV, HSE06 missed 14 measured band gaps by 0.4 eV on average, nearly always too narrow, and 28 edges of absorption by as much, either way."}}, "run_times": {"this_property": ["The learned potential PET-MAD, first guess at the structure, which DFT may not use (40 atoms): 12 s on 4 vCPUs (Intel Xeon).", "r²SCAN single point, 2 runs (40 atoms, spin-polarised): 59 s (16 k-points, light settings) and 63 s (3×3×3 k-mesh) on 4 vCPUs (AMD EPYC).", "r²SCAN single point, 60 runs: from 15 s (40 atoms, 5×5×5 k-mesh) to 5.7 min (40 atoms, 4×4×4 k-mesh, spin-polarised) on 16 vCPUs, summing to 1.8 h.", "r²SCAN relaxation, 3 runs (40 atoms, 3×3×3 k-mesh): from 47 s (5 steps) to 13 min (spin-polarised, 5 steps) on 16 vCPUs (AMD EPYC), summing to 16 min.", "r²SCAN single point with band energies, 5 runs (40 atoms): from 21 s (3×3×3 k-mesh, bands at 25 k-points) to 22 min (4×4×4 k-mesh, bands at 80 k-points, spin-polarised) on 16 vCPUs, summing to 35 min.", "r²SCAN single point with band energies (40 atoms, 3×3×3 k-mesh, bands at 2 k-points): 42 s on 4 vCPUs (Intel Xeon).", "The learned potential PET-OMat, first guess at the structure, which DFT may not use (40 atoms): 8 s on 4 vCPUs (Intel Xeon).", "The learned potential PET-OMat, relaxations of the shaken end members, with the choice of their supercell (40 atoms): 16 s on 4 vCPUs (Intel Xeon).", "icet and the learned potential PET-OMat, search for a special quasirandom structure, and its relaxation to start DFT from (40 atoms): 29 s on 4 vCPUs (Intel Xeon).", "HSE06 single point (40 atoms, 2×2×2 k-mesh, spin-polarised): 6.2 min on 32 vCPUs (AMD EPYC).", "Together these used 46 vCPU-hours.", "Its runs, timed or not, include those on its pure end members."]}}